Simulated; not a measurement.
{"formula": "Y3CrC3", "space_group": "Cmcm", "property": "orbital make-up of the electronic states", "method": {"name": "r²SCAN, with Löwdin's projections of the states", "program": "our DFT code", "known_error": "In our tests on 61 crystals, our DFT code and VASP agreed within 0.05 eV on a centre and 1 point on a share nine times in ten, but another choice of orbitals often changes a share by 10 to 60% of itself, and typically moves a centre by 0.1 eV, or by 0.3 for an early metal's d and 0.7 for a metal's p."}, "notes": ["Our DFT code projects the states on free atoms' orbitals, made orthogonal by Löwdin's method, and our own script averages over energy, so counts and shares are approximate.", "A shell's centre is the mean energy of the middle 80% of its filled states, over all its element's atoms, and its marks are the means around their 10% and 90% points. Its count includes its share of the bonds, so a formally empty shell has one too.", "Energies are from the Fermi level, and states are counted down to −17 eV. A shell may have gaps between its marks, so its centre is a mean and needn't be a level. Weight in a distant band can pull a mark far out, and the centre too.", "Densities of states are of both spins, and are converged to about 5%, except beside narrow peaks and in dips. Those at the Fermi level are averaged over about 0.1 eV, so beside a steep edge they take in its tail.", "The rest of the states lies in shells that aren't named, such as most elements' outer s, or in no orbital, as between the atoms. Most metals' empty p shells aren't projected on, so their neighbours' counts and shares take in part of that weight.", "The d shell of Y is wide enough to take in part of the neighbours' states, so its weight in the filled states and at the Fermi level can be too high."], "caution": "The crystal's structure or ground state is in some doubt; see the notes after the results.", "structure": {"cell": {"a": 8.557, "b": 10.415, "c": 5.104}, "sites": [["Y", "4c", 0, 0.1099, 0.25], ["Y", "8g", 0.2104, 0.3816, 0.25], ["Cr", "4c", 0, 0.6973, 0.25], ["C", "4c", 0, 0.8737, 0.25], ["C", "8g", 0.195, 0.6252, 0.25]], "relaxed_in": "r²SCAN", "starting_structure": "a calculated one, made by putting other elements into a structure from the Materials Project or the Crystallography Open Database and relaxing it with the learned potential PET-OMat"}, "values": {"filled_shells": {"Y 4d": {"electrons_per_atom": 1.9, "centre_eV": null, "lower_mark_eV": null, "upper_mark_eV": -0.5}, "Cr 3d": {"electrons_per_atom": 5.0, "centre_eV": -2.48, "lower_mark_eV": null, "upper_mark_eV": -1.0}, "C 2p": {"electrons_per_atom": 3.3, "centre_eV": -2.5, "lower_mark_eV": -3.8, "upper_mark_eV": -1.4}}, "states_at_the_fermi_level_per_eV_per_atom": 0.32, "mean_states_per_eV_per_atom_in_ranges_from_the_fermi_level": {"−1.5 to 0 eV": 0.4, "−0.3 to 0 eV": 0.39, "0 to 0.3 eV": 0.28, "0 to 1.5 eV": 0.46}, "shares_at_the_fermi_level_percent": {"Y 4d": 64, "Cr 3d": 19, "C 2p": 9, "the rest": 8}, "states_at_the_fermi_level_per_eV_per_atom_of_its_element": {"Y 4d": 0.48, "Cr 3d": 0.42, "C 2p": 0.066}}, "ground_state": {"method": "r²SCAN", "program": "our DFT code", "energy_above_hull_meV_per_atom": 0, "magnetic_order": "ferromagnetic"}, "notes_on_the_results": {"notes": ["Part of Y 4d lies far down, among the s bands, which pull its lower mark down to −8.9 eV, and can pull its centre too, which comes out at −2.80 eV, so neither is given as a value.", "Part of Cr 3d lies far down, among the s bands, which pull its lower mark down to −5.7 eV, so that isn't given as a value.", "Within 1.5 eV of the Fermi level the density of states, per eV and atom and averaged over about 0.1 eV, is highest (1.00) at the lower end of that range. Within 1.5 eV of the Fermi level it is lowest (0.054) at −0.65 eV.", "The remaining notes are on the crystal's structure and ground state.", "DFT often gives a metal weak moments that the real one lacks, so this one's may not be real."]}, "run_times": {"this_property": ["Our DFT code, r²SCAN single point with density of states (14 atoms, 252 k-points, 1,300-point k-mesh for the density of states, spin-polarised): 99 s on 16 vCPUs (AMD EPYC)."]}}